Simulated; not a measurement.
{"formula": "La4Pt2O", "space_group": "I4/mmm", "property": "plasma frequency and Fermi velocity", "method": {"name": "r²SCAN", "program": "The DFT code and BoltzTraP2 26.3.1", "known_error": "In our tests on 28 metals, its plasma frequencies missed the measured ones by 13% in the median and were mostly too high, most of all in the magnets Fe and FeSn, at 1.7 and 2.6 times the measured."}, "notes": ["BoltzTraP2 interpolated the bands from 712 irreducible k-points. The sums over the Fermi surface are at 300 K, without spin–orbit coupling. The plasma frequency is Drude's, unscreened. All electrons are taken to have one mean free path λ, which isn't calculated. Correlations that make electrons heavier are left out."], "values": {"plasma_frequency_eV": 2.75, "rms_fermi_velocity_1e5_m_per_s": 3.28, "resistivity_times_mean_free_path_1e-16_ohm_m2": 24.4, "lowest_plasma_frequency_eV": 1.49, "highest_plasma_frequency_eV": 3.2, "resistivity_times_mean_free_path_along_best_axis_1e-16_ohm_m2": 18.9, "resistivity_times_mean_free_path_along_worst_axis_1e-16_ohm_m2": 58.4}, "structure": {"cell": {"a": 4.938, "c": 14.858}, "sites": [["La", "4c", 0, 0.5, 0], ["La", "4e", 0, 0, 0.1881], ["Pt", "4e", 0, 0, 0.372], ["O", "2a", 0, 0, 0]], "relaxed_in": "r²SCAN", "starting_structure": "a calculated one from the Alexandria database"}, "ground_state": {"method": "r²SCAN", "program": "dft", "energy_above_hull_meV_per_atom": 70, "magnetic_order": "none"}, "notes_on_the_results": {"notes": ["The plasma frequency is 3.20 eV in the ab plane and 1.49 along c, with a root mean square of 2.75. On their own k-mesh, these sums have 0.70 states per eV and atom at the Fermi level.", "The resistivity times λ is 18.9 × 10⁻¹⁶ Ω m² in the ab plane and 58.4 along c, with a harmonic mean of 24.4."]}, "run_times": {"this_property": ["r²SCAN single point with band energies, 2 runs (7 atoms, 243 k-points): 26 s (bands at 46 k-points) and 42 s (bands at 108 k-points) on 4 vCPUs (Intel Xeon).", "r²SCAN single point with band energies, 5 runs (7 atoms, 243 k-points): from 6 s (bands at 278 k-points) to 20 s (bands at 320 k-points) on 16 vCPUs, summing to 73 s.", "BoltzTraP2, band interpolation and Boltzmann transport, 4 runs (7 atoms, 5 bands): from 3 s (46 irreducible k-points) to 4 s (712 irreducible k-points) on 4 vCPUs (AMD EPYC), summing to 14 s.", "Together these used 25 vCPU-minutes."]}}